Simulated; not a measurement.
{"formula": "MgRhP", "space_group": "P-62m", "property": "relaxed structure and formation energy", "method": {"name": "r²SCAN", "program": "dft", "known_error": "On compounds other than oxides and halides in our tests, it missed measured formation enthalpies by 0.06 eV per atom and volumes by 1.6% on average. Its competing phases and elements may have used any of our builds. Put on one zero, their energies agreed within 0.13 meV per atom in nine of ten, but about one magnetic run in fifty ended in another state."}, "notes": ["A learned potential took the relaxation's first steps, and DFT finished it. No distortion of lower symmetry was looked for, except any that an order of spins or orbitals brings, so the crystal may be unstable against one.", "The hull is built from a list of measured and predicted phases of these elements, in the same method. Most of those were relaxed by a learned potential and then loosely by DFT, which in a few left the potential's cell as it was.", "In our tests the cohesive energies of 22 transition metals missed by 0.4 eV per atom on average, and a compound carries its elements' errors in proportion.", "The states at the Fermi level are averaged over about 0.1 eV.", "A label such as P1 counts that element's sites, in the structure's order.", "The formation energy is relative to hcp Mg, fcc Rh and black P (measured enthalpies usually start from red P or else from white P, which lies higher)."], "caution": "Some of these results are doubtful; see the notes after them.", "values": {"formation_energy_eV_per_atom": -0.807, "energy_above_hull_meV_per_atom": 26, "cohesive_energy_eV_per_atom": 4.32, "band_gap_eV": 0.0, "states_at_fermi_level_per_eV_per_atom": 0.25, "unenhanced_sommerfeld_coefficient_mJ_per_K2_per_mol_of_atoms": 0.59, "density_g_per_cm3": 6.02, "volume_Å3_per_atom": 14.54, "magnetic_order": "none", "dimensions_of_bonding": 3, "is_polar": false, "nearest_neighbours_Å": {"Rh–P": 2.42, "Mg–P": 2.66}, "neighbours": {"Mg": "5 P (1 at 2.66 and 4 at 2.67 Å) and 6 Rh (2 at 2.85 and 4 at 2.97 Å)", "Rh": "4 P (2 at 2.42 and 2 at 2.46 Å), 2 Rh at 2.70 Å and 6 Mg (2 at 2.85 and 4 at 2.97 Å) [RhP₄ tetrahedron, angles 97 to 115°]", "P1": "6 Rh at 2.42 Å and 3 Mg at 2.66 Å [PRh₆Mg₃ tricapped trigonal prism]", "P2": "3 Rh at 2.46 Å and 6 Mg at 2.67 Å [PRh₃Mg₆ tricapped trigonal prism]"}, "shortest_distances_of_other_pairs_Å": {"Mg–Mg": 3.32}, "lowest_mixture_of_other_formulas": [{"formula": "Mg4Rh7P6", "space_group": "Im-3m", "share_of_atoms": 0.515, "formation_energy_eV_per_atom": -0.845, "structure_is_from": "the Materials Project"}, {"formula": "Mg4Rh4P3", "space_group": "C2/c", "share_of_atoms": 0.333, "formation_energy_eV_per_atom": -0.817, "structure_is_from": "our own calculations"}, {"formula": "Mg3P2", "space_group": "Ia-3", "share_of_atoms": 0.151, "formation_energy_eV_per_atom": -0.824, "structure_is_from": "the Materials Project"}], "energy_above_that_mixture_meV_per_atom": 26}, "structure": {"cell": {"a": 6.381, "c": 3.711}, "sites": [["Mg", "3f", 0.4166, 0, 0], ["Rh", "3g", 0.7554, 0, 0.5], ["P", "1a", 0, 0, 0], ["P", "2d", "1/3", "2/3", 0.5]], "relaxed_in": "r²SCAN", "before_relaxation": {"source": "a calculated one from the Alexandria database", "space_group": "P-62m", "cell": {"a": 6.47, "c": 3.677}, "sites": [["Mg", "3f", 0.4149, 0, 0], ["Rh", "3g", 0.7536, 0, 0.5], ["P", "1a", 0, 0, 0], ["P", "2d", "1/3", "2/3", 0.5]]}}, "notes_on_the_results": {"notes": ["Through its 5 P, Mg shares edges with 6 Mg and 6 Rh, and corners with 10 Mg (Mg–P–Mg 120 to 138°) and 6 Rh. Through its 4 P, Rh shares edges with 6 Mg and 2 Rh, and corners with 6 Mg and 10 Rh (Rh–P–Rh 100 to 142°).", "Learned potentials relaxed some other structures of this formula and put them higher, and DFT didn't calculate them, so one may still be lower. The nearest is in space group Pnma, and is estimated to lie about 10 meV per atom higher.", "The relaxed crystal is itself among the listed phases, one from Alexandria.", "No lower state came from starting with parallel spins.", "Its electrons could fill whole bands, but these overlap the next by at least 1.93 eV."]}, "run_times": {"relaxation_and_ground_state": ["The learned potential PET-MAD, first guess at the structure, which DFT may not use (9 atoms): 16 s on 4 vCPUs (AMD EPYC).", "r²SCAN single point, 5 runs (9 atoms): from 10 s (96 k-points, spin-polarised) to 17 s (360 k-points, spin-polarised, light settings) on 4 vCPUs (AMD EPYC), summing to 67 s.", "r²SCAN relaxation (9 atoms, 360 k-points, 5 steps): 20 s on 4 vCPUs (AMD EPYC).", "r²SCAN relaxation (9 atoms, 832 k-points, 5 steps): 11 s on 16 vCPUs (AMD EPYC).", "r²SCAN single point with band energies (9 atoms, 396 k-points, bands at 180 k-points): 7 s on 16 vCPUs (AMD EPYC).", "Together these used 12 vCPU-minutes."]}}